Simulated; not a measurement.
{"formula": "Pb2CuPuO8", "space_group": "C2/m", "property": "relaxed structure and formation energy", "method": {"name": "r²SCAN+U (U = 3 eV on Cu)", "program": "dft", "known_error": "On oxides, oxysalts and halides of mono- and divalent Cu in our tests, each left out of the fit of its elements' energies, it missed measured formation enthalpies by 0.02 eV per atom on average."}, "notes": ["A learned potential took the relaxation's first steps, and DFT finished it. No distortion of lower symmetry was looked for, except any that an order of spins or orbitals brings, so the crystal may be unstable against one.", "The values with spin–orbit coupling rest on a further run, with no atom moved and the spins started along c. All the others leave it out. With Pa to Cm we haven't tested the coupling's effect on the formation energy against measurement, and it can differ much between functionals and between programs.", "The hull is built from a list of measured and predicted phases of these elements, in the same method. Most of those were relaxed by a learned potential and then loosely by DFT, which in a few left the potential's cell as it was.", "The energies of the metals with a U, and of O₂, F₂ and Cl₂, each have a shift that is fitted to measured formation enthalpies.", "The density takes Pu's mass number as 244.", "A label such as O1 counts that element's sites, in the structure's order.", "Our list of phases has no other structure of this formula, so none was compared.", "A partly filled 5f shell has several states in r²SCAN, and a calculation can end in one that is up to 0.1 eV per atom above the lowest, with another gap and another ranking of the magnetic orders.", "The moments on plutonium are the spins alone, without the orbital moment, which opposes the spin and is usually as large or larger. The real moments on plutonium, and their order, may be quite different, or they may vanish.", "Plutonium has no stable isotope, so this crystal is radioactive.", "Its gap is called direct or indirect in the zone of the magnetic cell, which is twice as large as the crystal's primitive cell and folds its bands. r²SCAN puts the filled 5f levels of plutonium too high and the empty ones too low, so the real gap may be much wider than r²SCAN's, as it was by 1.5 to 2 eV in our tests of three dioxides.", "r²SCAN+U can choose the wrong magnetic order, or give one to a crystal that really has none.", "Where Cu is beyond divalent, the gap and the moments can be false: r²SCAN with a U gave both to LaCuO₃, whose films are paramagnetic metals (Wang et al., arXiv:2504.07369, 2025)."], "caution": "Some of these results are doubtful; see the notes after them.", "structure": {"cell": {"a": 7.356, "b": 7.011, "c": 6.502, "beta": 96.38}, "sites": [["Pb", "4i", 0.4581, 0, 0.2374], ["Cu", "2a", 0, 0, 0], ["Pu", "2c", 0, 0, 0.5], ["O", "4g", 0, 0.296, 0], ["O", "4h", 0, 0.3102, 0.5], ["O", "4i", 0.1688, 0, 0.2424], ["O", "4i", 0.1992, 0, 0.6955]], "relaxed_in": "r²SCAN+U (U = 3 eV on Cu)", "before_relaxation": {"source": "a calculated one from the Alexandria database", "space_group": "C2/m", "cell": {"a": 7.523, "b": 6.956, "c": 6.738, "beta": 97.22}, "sites": [["Pb", "4i", 0.4504, 0, 0.2333], ["Cu", "2a", 0, 0, 0], ["Pu", "2c", 0, 0, 0.5], ["O", "4g", 0, 0.2835, 0], ["O", "4h", 0, 0.305, 0.5], ["O", "4i", 0.1529, 0, 0.2447], ["O", "4i", 0.203, 0, 0.685]]}}, "values": {"formation_energy_eV_per_atom": -1.538, "energy_above_hull_meV_per_atom": 48, "band_gap_eV": 0.9, "gap_is_direct": false, "least_direct_gap_eV": 0.96, "density_g_per_cm3": 8.47, "volume_Å3_per_atom": 13.89, "magnetic_order": "antiferromagnetic", "kind_of_order_is_decided_in_this_method": true, "net_moment_μB_per_formula_unit": 0.0, "formation_energy_with_spin_orbit_eV_per_atom": -1.533, "band_gap_with_spin_orbit_eV": 0.85, "dimensions_of_bonding": 3, "is_polar": false, "nearest_neighbours_Å": {"Pu–O": 1.83, "Cu–O": 1.89, "Pb–O": 2.13}, "neighbours": {"Pb": "6 O (5 at 2.13 to 2.16 and 1 at 2.51 Å)", "Cu": "6 O (2 at 1.89, 2 at 2.08 and 2 at 2.59 Å) [CuO₆ octahedron, uneven bonds, angles 75 to 105°]", "Pu": "6 O (2 at 1.83, 2 at 2.17 and 2 at 2.19 Å, the nearest two 180° apart) [PuO₆ octahedron, uneven bonds, angles 87 to 93°]", "O1": "1 Cu at 2.08 Å and 2 Pb at 2.15 Å", "O2": "2 Pb at 2.16 Å and 1 Pu at 2.17 Å", "O3": "1 Cu at 1.89 Å, 1 Pb at 2.13 Å and 1 Pu at 2.19 Å", "O4": "1 Pu at 1.83 Å, 1 Pb at 2.51 Å and 1 Cu at 2.59 Å"}, "shortest_distances_of_other_pairs_Å": {"Pb–Pb": 3.21, "Cu–Pu": 3.25, "Pb–Cu": 3.55, "Pb–Pu": 3.9}, "lowest_mixture_of_other_formulas": [{"formula": "PbO2", "space_group": "P4_2/mnm", "share_of_atoms": 0.5, "formation_energy_eV_per_atom": -1.063, "structure_is_from": "the Materials Project"}, {"formula": "PuO2", "space_group": "Fm-3m", "share_of_atoms": 0.25, "formation_energy_eV_per_atom": -3.679, "structure_is_from": "the Materials Project"}, {"formula": "CuO", "space_group": "C2/c", "share_of_atoms": 0.167, "formation_energy_eV_per_atom": -0.813, "structure_is_from": "the Materials Project"}, {"formula": "O2", "share_of_atoms": 0.083}], "energy_above_that_mixture_meV_per_atom": 48}, "notes_on_the_results": {"notes": ["Through its 6 O, Pb shares edges with 2 Pb, and corners with 4 Cu and 4 Pu. Through its 6 O, Cu shares edges with 2 Pu, and corners with 8 Pb. Through its 6 O, Pu shares edges with 2 Cu, and corners with 8 Pb.", "The formation energy is relative to fcc Pb, Cu's fitted energy, distorted δ-Pu (not its usual form, antiferromagnetic in r²SCAN, unlike the real metal) and O₂'s fitted energy.", "Occupations of the d shells' natural orbitals, out of 1 for each spin, with U = 3 eV on Cu: Cu, majority 1.00, 0.99 × 3, 0.97 and minority 1.00, 0.99 × 2, 0.98, 0.35.", "The electrons with a U may settle in several states, and this is the lowest that a search found in this cell.", "Spin–orbit coupling changes the gap by at most a third, and on average narrows the direct gaps by under a third of the least one, so the bands are taken not to be inverted by it."]}, "run_times": {"relaxation_and_ground_state": ["The learned potential PET-OMat, first guess at the structure, which DFT may not use (12 atoms): 7 s on 4 vCPUs (Intel Xeon).", "r²SCAN+U single point, 11 runs: from 26 s (12 atoms, 75 k-points, light settings) to 3.8 min (12 atoms, 60 k-points, spin-polarised) on 4 vCPUs (Intel Xeon), summing to 14 min.", "r²SCAN+U single point, 19 runs (spin-polarised): from 16 s (24 atoms, 36 k-points, light settings) to 3.2 min (24 atoms, 128 k-points) on 16 vCPUs (Intel Xeon), summing to 15 min.", "r²SCAN+U search for the lowest filling of the orbitals, 2 runs (spin-polarised, light settings): 46 s (12 atoms, 18 k-points) and 75 s (24 atoms, 8 k-points) on 4 vCPUs (Intel Xeon).", "r²SCAN+U relaxation, 2 runs (spin-polarised): 6.6 min (12 atoms, 240 k-points, 13 steps) and 8.0 min (24 atoms, 128 k-points, 5 steps) on 16 vCPUs (Intel Xeon).", "r²SCAN+U single point with band energies, 4 runs (24 atoms, spin-polarised): from 87 s (40 k-points, bands at 14 k-points) to 5.2 min (128 k-points, bands at 39 k-points) on 16 vCPUs (Intel Xeon), summing to 16 min.", "r²SCAN+U+SOC single point with band energies, 2 runs (24 atoms, 40 k-points): 12 min (bands at 14 k-points) and 45 min (with a search for the band edges over many further k-points) on 16 vCPUs (Intel Xeon).", "Together these used 29 vCPU-hours."]}}